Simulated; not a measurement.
{"formula": "Ag7NbS6", "space_group": "Pc", "property": "Bader charges", "method": {"name": "r²SCAN, with Bader's analysis of the density", "program": "our DFT code", "known_error": "In our tests on over 100 crystals, our DFT code's and VASP's mean charges of an element differed by 0.01 e in the median, and by about 0.3 e at most, in perchlorates, where our DFT code's match a calculation with all the electrons."}, "notes": ["Sites are numbered by element in the order of the structure's list, and are given only where an element's atoms differ by 0.05 e or more.", "A Bader charge is not an oxidation state: in a salt it's usually smaller, and in an alloy it also counts how the atoms share the space.", "Our own script averages the atoms' charges, and gives any maximum of the density on a bond between two like atoms of a non-metal or metalloid to those atoms.", "The remaining notes are on the crystal's structure and ground state.", "r²SCAN puts Cu's and Ag's filled d levels too high, so such a compound's gap is typically 0.6 to 1.1 eV too narrow, and can close."], "caution": "The crystal's structure or ground state is in some doubt; see the notes after the results.", "structure": {"cell": {"a": 7.598, "b": 7.315, "c": 13.208, "beta": 125.82}, "sites": [["Ag", "2a", 0, 0.0079, 0], ["Ag", "2a", 0.1468, 0.417, 0.7854], ["Ag", "2a", 0.3162, 0.4511, 0.6336], ["Ag", "2a", 0.4024, 0.16, 0.2181], ["Ag", "2a", 0.416, 0.0613, 0.9904], ["Ag", "2a", 0.6742, 0.1464, 0.7293], ["Ag", "2a", 0.7911, 0.3722, 0.9389], ["Nb", "2a", 0.6815, 0.2569, 0.5015], ["S", "2a", 0.1736, 0.2915, -0.0099], ["S", "2a", 0.3077, 0.2479, 0.3751], ["S", "2a", 0.4223, 0.2085, 0.782], ["S", "2a", 0.808, 0.2722, 0.3776], ["S", "2a", 0.765, 0.4846, 0.118], ["S", "2a", 0.8312, 0.0017, 0.6318]], "relaxed_in": "r²SCAN", "starting_structure": "a calculated one from the Materials Project"}, "values": {"mean_charges_e": {"Ag": 0.39, "Nb": 1.86, "S": -0.76}, "charges_of_unlike_sites_e": {"Ag1": 0.38, "Ag2": 0.46, "Ag3": 0.37, "Ag4": 0.38, "Ag5": 0.41, "Ag6": 0.33, "Ag7": 0.4, "S1": -0.72, "S2": -0.79, "S3": -0.73, "S4": -0.79, "S5": -0.78, "S6": -0.76}, "mean_basin_volumes_Å3": {"Ag": 19.9, "Nb": 13.0, "S": 24.2}}, "ground_state": {"method": "r²SCAN", "program": "our DFT code", "energy_above_hull_meV_per_atom": 29, "magnetic_order": "none"}, "notes_on_the_results": {"notes": ["The remaining notes are on the crystal's structure and ground state.", "The crystal's relaxation moved far from the starting structure."]}, "run_times": {"this_property": ["Our DFT code, r²SCAN single point with Bader charges (28 atoms, 72 k-points): 44 s on 16 vCPUs (AMD EPYC)."]}}